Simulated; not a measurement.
{"formula": "C16H8O10V2", "space_group": "I4_122", "property": "Bader charges", "method": {"name": "r²SCAN+rVV10, with Bader's analysis of the density", "program": "our DFT code", "known_error": "In our tests on over 100 crystals, our DFT code's and VASP's mean charges of an element differed by 0.01 e in the median, and by about 0.3 e at most, in perchlorates, where our DFT code's match a calculation with all the electrons."}, "notes": ["Sites are numbered by element in the order of the structure's list, and are given only where an element's atoms differ by 0.05 e or more.", "A Bader charge is not an oxidation state: in a salt it's usually smaller, and in an alloy it also counts how the atoms share the space.", "Our own script averages the atoms' charges, and gives any maximum of the density on a bond between two like atoms of a non-metal or metalloid to those atoms.", "The remaining notes are on the crystal's structure and ground state.", "Without a U, the gap in r²SCAN+rVV10 of a compound with moments on an open d shell can be several times too narrow.", "r²SCAN+rVV10 can choose the wrong magnetic order, or give one to a crystal that really has none."], "values": {"mean_charges_e": {"V": 2.04, "H": 0.21, "C": 0.42, "O": -1.24}, "charges_of_unlike_sites_e": {"H1": 0.11, "H2": 0.58, "H3": 0.07, "C1": 0.0, "C2": 0.01, "C3": -0.03, "C4": -0.01, "C5": 1.7, "O1": -1.2, "O2": -1.26, "O3": -1.24}, "mean_basin_volumes_Å3": {"V": 7.9, "H": 5.8, "C": 9.5, "O": 15.7}}, "structure": {"cell": {"a": 15.106, "c": 12.076}, "sites": [["V", "8e", 0.1896, 0.8104, 0], ["H", "8c", 0, 0, 0.1165], ["H", "8f", 0.6874, 0.25, 0.125], ["H", "16g", 0.0664, 0.6258, 0.8276], ["C", "8c", 0, 0, 0.2061], ["C", "8c", 0, 0, 0.439], ["C", "16g", 0.0382, 0.5695, 0.8703], ["C", "16g", 0.0403, 0.5684, 0.9856], ["C", "16g", 0.0886, 0.64, 0.0449], ["O", "8f", 0.7512, 0.25, 0.125], ["O", "16g", 0.103, 0.7108, -0.0078], ["O", "16g", 0.1138, 0.6234, 0.1423]], "relaxed_in": "r²SCAN+rVV10", "starting_structure": "a measured one from the Crystallography Open Database"}, "ground_state": {"method": "r²SCAN+rVV10", "program": "our DFT code", "energy_above_hull_meV_per_atom": 175, "magnetic_order": "antiferromagnetic"}, "notes_on_the_results": {"notes": ["The basins leave out 46% of the cell, where the density is under 0.001 electrons per bohr³."]}, "run_times": {"this_property": ["Our DFT code, r²SCAN+rVV10 single point with Bader charges (72 atoms, 3×3×3 k-mesh, spin-polarised): 3.6 min on 16 vCPUs (AMD EPYC)."]}}